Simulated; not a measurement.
{"material": "amorphous SiO₂/largely crystalline HfO₂ with an oxide layer of 50% Gd and 50% Nb", "family": "dipole layers between amorphous silica and largely crystalline hafnia", "design": {"dopant": "Nb", "codopant": "Gd", "share": 50}, "added_cations_1e14_per_cm2": {"Gd": 3.63, "Nb": 3.63}, "method": "Learned potentials made this structure. NEP89 quenched the two films, and PET-MAD relaxed them, and then, with every mass set to 25 u, melted the middle of the stack at 5000 K, held it at 3200 K for 4.5 ps, cooled it to 1400 K in 9 ps and then to 100 K, and relaxed it. r²SCAN in VASP at 420 eV (PAW, Γ point, dipole correction) then relaxed it for up to 12 steps, towards 0.12 eV/Å. Atoms tagged 0 stayed where the potentials put them, and those tagged 2 moved as one body. A threshold shift is the vacuum step of a blank, which is the same stack with a layer of HfO₂, less this stack's. The learned potential is poor for open 4f shells, so it melted Y in place of Gd, and only the DFT relaxation tells the two apart. There Gd is trivalent, with its 4f electrons held in the core, so their levels are left out of the gap. Our DFT code has no PAW file of Eu, Gd or Yb with 4f in the core, so VASP calculated these cells. The undoped ones are our DFT code's.", "check_against_measurements": "This method missed its check: for six elements, differences between mean shifts were 0.32 V off, where 0.25 was allowed and predicting no change gives 0.44. That supports a large change's direction, and not its size. The other quantities are unchecked. Measured with Gd alone, in other stacks: about −0.35 V from a cap of unknown dose, though +0.11 V without the gate's silicon overlayer (Caraveo-Frescas et al., Applied Physics Letters, 2012). No measured shift was compared for Nb.", "limits": "There is no silicon channel, gate metal or fixed charge, and the layer was put at the interface by hand. The potentials have no explicit long-range electrostatics. PET-MAD's energies favour large dipoles more than r²SCAN's do, so it probably exaggerates differences between layers. The slab's free faces can set its gap. The melt's height is fixed by an assumed volume for each oxide, which the added thickness mostly repeats.", "note": "This is one small glass. Its step scatters from glass to glass by 0.6 to 1.2 V, depending on the layer, so only the mean of many is a prediction. A state's shares are of its weight inside VASP's PAW spheres, and another division would give other shares.", "zero_of_the_shifts": "The blank only adds HfO₂ to HfO₂, which should shift nothing, yet its vacuum step lies 0.26 ± 0.05 V from that of the stack with no layer, for an unknown cause. So the zero of these shifts is unsure by about that much, and those from the blank were mostly more negative than the measured ones. This layer's mean shift is negative from the blank and positive from the stack with no layer, so the calculation doesn't show which way it moves a threshold.", "threshold_shift_of_all_cells_V": {"mean": -0.213, "standard_error": 0.074, "cells": 127, "mean_from_the_stack_with_no_layer": 0.05}, "r2SCAN": {"vacuum_step_hafnia_less_silica_eV": -1.041, "slab_gap_eV": 2.962, "highest_filled_state_shares": {"O": 0.92, "Si": 0.0, "Hf": 0.07, "Nb": 0.0, "Gd": 0.0}, "lowest_empty_state_shares": {"O": 0.15, "Si": 0.0, "Hf": 0.09, "Nb": 0.75, "Gd": 0.01}, "threshold_shift_V": -0.784, "largest_force_left_eV_per_angstrom": 0.192, "dopants": {"Gd": {"effective_coordination_number": 5.22, "oxygen_bond_angstrom": 2.264, "share_of_its_oxygens_on_Si": 0.41, "share_of_its_oxygens_on_Hf": 0.73}, "Nb": {"effective_coordination_number": 4.56, "oxygen_bond_angstrom": 1.931, "share_of_its_oxygens_on_Si": 0.16, "share_of_its_oxygens_on_Hf": 0.63}}, "Si_O_Si_bridges": 42, "oxygens_on_one_Si": 12, "O_O_bonds": 0}, "structure_from_the_learned_potentials": {"cell_angstrom": [10.5, 10.5, 30.0], "elements": "O Si O O O O O O Si Si O O O Si O O O Si O O Si O O O Si Si O Si Si Si Si O O O O O O Si Si O Si O Si O O O O O Si Si O O O Si O O O Si O O Si O Si O O Si Si O O O O O Hf O O O Hf O O O O O O O O O Hf O Hf O O O O O O O Hf O O O O O Hf O Hf O O O Hf O Hf Hf Hf O O O Hf O Hf Hf O O O Hf Hf O Hf O Hf O O Hf O O O Hf O Hf Hf Hf O Hf O O O O Nb O Gd O O O Gd O O Nb Nb O Nb O O Gd O O O Gd O O", "tags": "110000110001111101010001101100011000100010010101110001001001010101101000212111222211222212122122111221111212222212121111211221222122111112122111111111111111111111111111", "positions_angstrom": [[1.304, 3.752, 12.72], [0.834, 1.095, 9.557], [7.84, 9.416, 5.941], [8.157, 5.403, 7.73], [1.144, 0.239, 6.187], [3.814, 4.537, 5.928], [6.397, 8.89, 10.665], [6.758, 0.891, 9.976], [5.002, 1.686, 6.463], [2.759, 5.348, 6.891], [5.724, 2.92, 5.717], [4.859, 4.299, 12.701], [4.308, 10.46, 9.984], [3.153, 0.221, 11.091], [5.833, 4.514, 15.265], [8.866, 6.644, 12.325], [7.448, 3.324, 9.238], [9.806, 6.509, 10.974], [1.737, 1.59, 8.31], [6.842, 0.537, 18.576], [8.158, 5.497, 6.102], [0.932, 2.723, 5.989], [3.029, 6.828, 6.309], [9.282, 5.284, 9.99], [1.328, 5.395, 12.935], [9.995, 9.21, 8.993], [2.936, 4.1, 10.836], [1.946, 2.97, 11.457], [6.322, 9.556, 6.507], [4.019, 7.942, 6.925], [8.679, 4.283, 8.78], [5.108, 5.54, 10.331], [0.772, 6.139, 11.574], [1.177, 5.092, 6.789], [6.14, 9.698, 8.125], [0.122, 8.522, 5.944], [3.881, 0.445, 14.796], [4.744, 5.787, 8.787], [5.435, 4.437, 6.172], [9.903, 0.354, 9.042], [3.31, 7.913, 15.958], [5.652, 0.36, 5.846], [0.051, 3.935, 6.567], [9.03, 9.923, 13.085], [9.838, 3.474, 7.962], [5.222, 2.933, 10.45], [8.956, 8.503, 7.98], [1.684, 10.481, 10.402], [3.005, 9.996, 13.887], [6.219, 2.288, 9.374], [4.578, 7.365, 8.361], [5.369, 8.294, 6.093], [9.338, 4.465, 5.613], [6.346, 7.564, 15.566], [8.583, 6.984, 5.702], [2.973, 9.179, 6.834], [0.714, 2.402, 10.526], [1.333, 9.26, 6.791], [5.412, 1.902, 8.008], [2.962, 1.722, 11.732], [9.041, 8.372, 6.359], [3.507, 9.777, 12.35], [1.845, 1.586, 6.69], [7.394, 6.593, 16.332], [5.596, 4.886, 7.734], [4.527, 4.213, 11.122], [5.878, 10.032, 9.693], [3.397, 1.702, 6.28], [0.35, 5.596, 14.229], [3.217, 5.222, 8.473], [0.969, 8.95, 8.348], [6.674, 5.241, 5.473], [6.472, 7.798, 24.101], [1.342, 9.551, 20.617], [10.428, 6.059, 24.474], [1.255, 2.706, 20.258], [0.026, 1.278, 17.12], [9.169, 4.222, 19.068], [2.37, 9.555, 24.521], [5.174, 9.547, 24.47], [2.688, 4.3, 22.697], [10.469, 4.311, 22.511], [1.558, 0.677, 18.74], [9.318, 2.423, 20.844], [2.37, 6.049, 24.515], [7.944, 0.801, 22.71], [6.47, 0.798, 24.097], [7.616, 9.552, 24.527], [0.114, 4.471, 20.371], [10.475, 0.802, 22.514], [6.585, 2.478, 20.34], [10.42, 2.562, 24.465], [2.694, 0.8, 22.706], [3.525, 4.413, 18.761], [5.225, 7.792, 22.512], [7.947, 7.805, 22.716], [2.78, 9.527, 19.034], [2.892, 8.502, 14.528], [3.109, 4.16, 15.351], [5.218, 4.297, 22.504], [2.364, 2.554, 24.516], [9.364, 6.201, 20.761], [7.903, 9.47, 19.303], [9.28, 9.511, 20.833], [5.432, 0.936, 20.33], [10.477, 7.816, 22.521], [9.855, 6.058, 16.64], [7.941, 4.306, 22.704], [3.808, 6.049, 22.988], [7.611, 2.551, 24.516], [9.059, 6.055, 23.0], [1.22, 4.304, 24.094], [0.279, 7.848, 17.001], [5.223, 0.794, 22.509], [4.124, 0.843, 18.57], [5.173, 6.043, 24.466], [5.294, 7.875, 20.435], [9.435, 0.703, 18.858], [0.158, 7.838, 20.428], [8.906, 6.243, 14.663], [5.169, 2.55, 24.463], [4.103, 6.167, 20.865], [6.966, 3.994, 17.849], [1.226, 7.805, 24.104], [1.221, 0.804, 24.099], [1.136, 5.155, 18.623], [3.81, 9.55, 22.993], [7.616, 6.048, 24.525], [9.054, 2.555, 22.991], [9.826, 8.139, 15.078], [10.426, 9.563, 24.485], [3.805, 2.551, 22.986], [6.513, 9.621, 20.718], [9.431, 8.054, 18.57], [6.881, 7.609, 19.227], [8.086, 2.49, 19.096], [3.455, 9.146, 17.006], [6.466, 4.299, 24.092], [0.255, 0.831, 20.444], [9.063, 9.555, 23.005], [2.695, 7.803, 22.709], [2.828, 2.49, 19.019], [3.967, 7.594, 18.894], [8.47, 4.323, 14.869], [2.812, 5.917, 13.323], [4.011, 9.524, 20.673], [2.824, 6.056, 19.373], [1.49, 7.858, 18.76], [7.686, 8.488, 12.236], [8.864, 2.474, 17.08], [0.442, 9.812, 16.576], [7.004, 7.396, 14.066], [1.179, 4.693, 16.372], [2.122, 6.879, 16.425], [1.409, 10.394, 13.712], [7.303, 3.405, 16.075], [10.242, 10.004, 14.448], [6.473, 1.85, 15.712], [4.289, 5.062, 14.383], [3.834, 2.21, 20.744], [9.758, 8.119, 10.332], [8.167, 6.005, 18.349], [1.431, 2.684, 17.202], [9.875, 1.134, 15.182], [4.702, 6.98, 15.568], [5.159, 0.315, 16.532], [6.284, 9.041, 16.128], [1.485, 6.166, 20.8]]}, "structure_after_r2SCAN": {"cell_angstrom": [10.5, 10.5, 30.0], "elements": "O Si O O O O O O Si Si O O O Si O O O Si O O Si O O O Si Si O Si Si Si Si O O O O O O Si Si O Si O Si O O O O O Si Si O O O Si O O O Si O O Si O Si O O Si Si O O O O O Hf O O O Hf O O O O O O O O O Hf O Hf O O O O O O O Hf O O O O O Hf O Hf O O O Hf O Hf Hf Hf O O O Hf O Hf Hf O O O Hf Hf O Hf O Hf O O Hf O O O Hf O Hf Hf Hf O Hf O O O O Nb O Gd O O O Gd O O Nb Nb O Nb O O Gd O O O Gd O O", "tags": "110000110001111101010001101100011000100010010101110001001001010101101000212111222211222212122122111221111212222212121111211221222122111112122111111111111111111111111111", "positions_angstrom": [[1.252, 3.78, 12.673], [0.809, 1.11, 9.543], [7.84, 9.416, 5.941], [8.157, 5.403, 7.73], [1.144, 0.239, 6.187], [3.814, 4.537, 5.928], [6.224, 8.86, 10.629], [6.734, 0.875, 9.985], [5.002, 1.686, 6.463], [2.759, 5.348, 6.891], [5.724, 2.92, 5.717], [4.793, 4.265, 12.671], [4.252, 10.526, 9.891], [3.119, 0.234, 11.027], [5.736, 4.539, 15.213], [8.795, 6.661, 12.276], [7.448, 3.324, 9.238], [9.753, 6.531, 10.94], [1.737, 1.59, 8.31], [6.672, 0.564, 18.386], [8.158, 5.497, 6.102], [0.932, 2.723, 5.989], [3.029, 6.828, 6.309], [9.246, 5.289, 9.982], [1.255, 5.427, 12.866], [9.995, 9.21, 8.993], [2.903, 4.086, 10.788], [1.905, 2.978, 11.428], [6.322, 9.556, 6.507], [4.019, 7.942, 6.925], [8.679, 4.283, 8.78], [5.088, 5.533, 10.33], [0.725, 6.167, 11.504], [1.177, 5.092, 6.789], [6.14, 9.698, 8.125], [0.122, 8.522, 5.944], [3.762, 0.475, 14.641], [4.744, 5.787, 8.787], [5.435, 4.437, 6.172], [9.903, 0.354, 9.042], [3.164, 7.937, 15.852], [5.652, 0.36, 5.846], [0.051, 3.935, 6.567], [8.889, 10.037, 12.963], [9.838, 3.474, 7.962], [5.206, 2.928, 10.428], [8.956, 8.503, 7.98], [1.642, 10.482, 10.376], [2.907, 9.991, 13.749], [6.22, 2.282, 9.373], [4.578, 7.365, 8.361], [5.369, 8.294, 6.093], [9.338, 4.465, 5.613], [6.201, 7.57, 15.451], [8.583, 6.984, 5.702], [2.973, 9.179, 6.834], [0.669, 2.417, 10.504], [1.333, 9.26, 6.791], [5.412, 1.902, 8.008], [2.91, 1.719, 11.706], [9.041, 8.372, 6.359], [3.49, 9.749, 12.246], [1.845, 1.586, 6.69], [7.256, 6.602, 16.195], [5.596, 4.886, 7.734], [4.492, 4.198, 11.092], [5.812, 10.048, 9.666], [3.397, 1.702, 6.28], [0.24, 5.648, 14.121], [3.217, 5.222, 8.473], [0.969, 8.95, 8.348], [6.674, 5.241, 5.473], [6.28, 7.835, 23.911], [1.156, 9.58, 20.443], [10.236, 6.096, 24.284], [1.066, 2.747, 20.087], [-0.093, 1.285, 16.987], [8.986, 4.211, 18.967], [2.178, 9.592, 24.331], [4.983, 9.584, 24.28], [2.496, 4.337, 22.507], [10.277, 4.348, 22.321], [1.388, 0.71, 18.605], [9.132, 2.401, 20.679], [2.179, 6.086, 24.325], [7.752, 0.838, 22.52], [6.278, 0.835, 23.907], [7.424, 9.588, 24.337], [-0.05, 4.513, 20.213], [10.283, 0.839, 22.324], [6.432, 2.469, 20.189], [10.228, 2.599, 24.275], [2.502, 0.837, 22.516], [3.283, 4.441, 18.532], [5.033, 7.829, 22.322], [7.755, 7.842, 22.526], [2.608, 9.571, 18.885], [2.779, 8.511, 14.409], [2.978, 4.128, 15.26], [5.026, 4.334, 22.315], [2.172, 2.591, 24.326], [9.189, 6.247, 20.572], [7.726, 9.503, 19.136], [9.091, 9.537, 20.664], [5.247, 0.972, 20.169], [10.285, 7.853, 22.331], [9.697, 6.104, 16.496], [7.749, 4.343, 22.514], [3.617, 6.086, 22.798], [7.42, 2.588, 24.326], [8.867, 6.092, 22.81], [1.029, 4.34, 23.904], [0.109, 7.874, 16.857], [5.032, 0.831, 22.32], [3.941, 0.876, 18.426], [4.982, 6.08, 24.276], [5.118, 7.926, 20.268], [9.267, 0.709, 18.689], [-0.022, 7.881, 20.261], [8.781, 6.267, 14.531], [4.977, 2.587, 24.273], [3.934, 6.209, 20.681], [6.819, 3.93, 17.697], [1.034, 7.842, 23.914], [1.029, 0.841, 23.909], [0.881, 5.222, 18.473], [3.618, 9.588, 22.803], [7.424, 6.085, 24.335], [8.862, 2.592, 22.801], [9.67, 8.173, 14.939], [10.234, 9.6, 24.295], [3.613, 2.588, 22.796], [6.326, 9.673, 20.529], [9.268, 8.119, 18.4], [6.717, 7.66, 19.087], [7.921, 2.49, 18.936], [3.288, 9.192, 16.871], [6.274, 4.336, 23.903], [0.068, 0.865, 20.282], [8.871, 9.592, 22.815], [2.503, 7.84, 22.519], [2.647, 2.507, 18.872], [3.82, 7.663, 18.723], [8.388, 4.348, 14.687], [2.734, 5.964, 13.237], [3.829, 9.562, 20.514], [2.64, 6.115, 19.187], [1.323, 7.898, 18.604], [7.575, 8.524, 12.171], [8.8, 2.517, 16.94], [0.304, 9.829, 16.429], [6.824, 7.377, 13.94], [1.006, 4.683, 16.241], [1.978, 6.906, 16.318], [1.323, 10.378, 13.498], [7.222, 3.385, 15.89], [10.152, 10.058, 14.302], [6.443, 1.798, 15.461], [4.175, 5.078, 14.323], [3.662, 2.256, 20.577], [9.729, 8.138, 10.318], [7.992, 6.008, 18.234], [1.308, 2.676, 17.072], [9.864, 1.235, 15.03], [4.562, 7.005, 15.492], [5.039, 0.352, 16.401], [6.171, 9.055, 16.001], [1.302, 6.213, 20.642]]}, "run_times": ["melt and quench of 2 cells with the learned potential PET-MAD, 64 runs (168 atoms): 2,176 to 6,065 s each on 4 vCPUs (AMD EPYC, Intel Xeon).", "r²SCAN relaxation in VASP, 128 runs (168 atoms): 936 to 8,833 s each on 16 vCPUs (AMD EPYC, Intel Xeon).", "HSE06 single point in VASP, 4 runs (168 atoms): 1,689 to 2,091 s each on 16 vCPUs (AMD EPYC)."]}